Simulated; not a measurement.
{"formula": "C6H12MnN8O4", "space_group": "P-1", "property": "electric field gradients and quadrupole couplings", "method": {"name": "r²SCAN+rVV10", "program": "dft", "known_error": "In our tests on 74 crystals, none a known magnet or with a U, 83 quadrupole couplings lay typically 10% from the measured ones, but small ones can be far off, and in four salts with nearly degenerate d orbitals Fe's Mössbauer splittings were mostly 1.6 to 3 times too large."}, "notes": ["The gradients are for atoms at rest. Vzz is the tensor's principal value of largest size. A coupling is the size of eQVzz/h, for the isotope's tabulated quadrupole moment Q (Stone, IAEA, INDC(NDS)-0833, 2021). A site's number counts its element's sites in the structure's order.", "The gradients are those of the magnetic state, whose order, uneven filling of the orbitals or slight distortion can give a site a gradient or an asymmetry that the structure's symmetry forbids. Where it makes a site's atoms differ, the largest is given. An NQR line leaves out the hyperfine field of that order, which would split it.", "Our tests had no ²H, and no ¹⁴N in a molecule. Where water or a CH₃, NH₃ or NH₄ group turns, a measured coupling is an average, and can be far smaller.", "The remaining notes are on the crystal's structure and ground state.", "r²SCAN makes azides too stable beside N₂. So an azide can seem stable though the real one would release energy by giving off N₂.", "Without a U, the gap in r²SCAN+rVV10 of a compound with moments on an open d shell can be several times too narrow.", "r²SCAN+rVV10 can choose the wrong magnetic order, or give one to a crystal that really has none."], "caution": "The crystal's structure or ground state is in some doubt; see the notes after the results.", "structure": {"cell": {"a": 5.418, "b": 8.188, "c": 7.5, "alpha": 62.84, "beta": 88.95, "gamma": 87.11}, "sites": [["Mn", "1a", 0, 0, 0], ["C", "2i", 0.1612, 0.5067, 0.3516], ["C", "2i", 0.212, 0.3966, 0.5508], ["C", "2i", 0.3227, 0.5142, 0.1875], ["O", "2i", 0.1075, 0.2774, 0.8844], ["O", "2i", 0.2807, 0.9152, 0.2263], ["N", "2i", 0.0543, 0.388, 0.697], ["N", "2i", 0.1647, 0.7962, 0.6227], ["N", "2i", 0.2099, 0.8784, 0.7086], ["N", "2i", 0.2562, 0.9608, 0.7983], ["H", "2i", 0.3828, 0.6537, 0.0966], ["H", "2i", 0.2322, 0.8823, 0.3655], ["H", "2i", 0.2205, 0.4749, 0.0896], ["H", "2i", 0.3778, 0.3088, 0.602], ["H", "2i", 0.4413, -0.0262, 0.2049], ["H", "2i", 0.4841, 0.421, 0.2489]], "relaxed_in": "r²SCAN+rVV10", "starting_structure": "a measured one from the Crystallography Open Database"}, "values": {"sites": {"Mn": {"Vzz_1e21_V_per_m2": 2.48, "asymmetry": 0.56, "Vzz_axis": "towards a neighbouring O", "isotope": "55Mn", "quadrupole_coupling_size_MHz": 19.8, "highest_NQR_line_MHz": 5.63}, "C1": {"Vzz_1e21_V_per_m2": -2.77, "asymmetry": 0.24}, "C2": {"Vzz_1e21_V_per_m2": -2.55, "asymmetry": 0.05}, "C3": {"Vzz_1e21_V_per_m2": 1.52, "asymmetry": 0.22}, "O1": {"Vzz_1e21_V_per_m2": 25.4, "asymmetry": 0.58, "isotope": "17O", "quadrupole_coupling_size_MHz": 15.7, "highest_NQR_line_MHz": 4.47}, "O2": {"Vzz_1e21_V_per_m2": -13.2, "asymmetry": 0.69, "isotope": "17O", "quadrupole_coupling_size_MHz": 8.14, "highest_NQR_line_MHz": 2.27}, "N1": {"Vzz_1e21_V_per_m2": 4.61, "asymmetry": 0.58, "isotope": "14N", "quadrupole_coupling_size_MHz": 2.28, "highest_NQR_line_MHz": 2.04}, "N2": {"Vzz_1e21_V_per_m2": 2.7, "asymmetry": 0.7, "isotope": "14N", "quadrupole_coupling_size_MHz": 1.33, "highest_NQR_line_MHz": 1.23}, "N3": {"Vzz_1e21_V_per_m2": -1.1, "asymmetry": 0.17, "isotope": "14N", "quadrupole_coupling_size_MHz": 0.543, "highest_NQR_line_MHz": 0.431}, "N4": {"Vzz_1e21_V_per_m2": 5.67, "asymmetry": 0.08, "isotope": "14N", "quadrupole_coupling_size_MHz": 2.8, "highest_NQR_line_MHz": 2.15}, "H1": {"Vzz_1e21_V_per_m2": 2.72, "asymmetry": 0.04, "isotope": "2H", "quadrupole_coupling_size_MHz": 0.188, "highest_NQR_line_MHz": 0.143}, "H2": {"Vzz_1e21_V_per_m2": 3.24, "asymmetry": 0.14, "isotope": "2H", "quadrupole_coupling_size_MHz": 0.224, "highest_NQR_line_MHz": 0.176}, "H3": {"Vzz_1e21_V_per_m2": 2.71, "asymmetry": 0.05, "isotope": "2H", "quadrupole_coupling_size_MHz": 0.187, "highest_NQR_line_MHz": 0.143}, "H4": {"Vzz_1e21_V_per_m2": 2.8, "asymmetry": 0.1, "isotope": "2H", "quadrupole_coupling_size_MHz": 0.194, "highest_NQR_line_MHz": 0.15}, "H5": {"Vzz_1e21_V_per_m2": 3.09, "asymmetry": 0.14, "isotope": "2H", "quadrupole_coupling_size_MHz": 0.214, "highest_NQR_line_MHz": 0.168}, "H6": {"Vzz_1e21_V_per_m2": 2.73, "asymmetry": 0.05, "isotope": "2H", "quadrupole_coupling_size_MHz": 0.189, "highest_NQR_line_MHz": 0.144}}}, "ground_state": {"method": "r²SCAN+rVV10", "program": "dft", "energy_above_hull_meV_per_atom": 356, "magnetic_order": "antiferromagnetic"}, "notes_on_the_results": {"notes": ["By Löwdin's projections, Mn's d orbitals hold 5.20 electrons, and dxy + dx²−y² − (dxz + dyz)/2 − dz² is +0.05, with z along the axis of Vzz. These counts move charge from anions to cations, so they compare only between sites with like neighbours, and to about 0.03 electron. A positive imbalance makes Vzz more positive, but uneven p orbitals, which aren't counted, often outweigh it.", "The remaining notes are on the crystal's structure and ground state.", "The crystal's relaxation moved far from the starting structure.", "Its volume ends 5% smaller than in the measured structure from which it began. The calculation leaves out thermal and zero-point expansion."]}, "run_times": {"this_property": ["r²SCAN+rVV10 single point with electric field gradients (62 atoms, 80 k-points, spin-polarised): 98 s on 16 vCPUs (AMD EPYC).", "r²SCAN+rVV10 single point (62 atoms, 80 k-points, spin-polarised): 2.1 min on 16 vCPUs (AMD EPYC).", "Together these used 60 vCPU-minutes."]}}